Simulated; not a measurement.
{"formula": "SrHAsO4·H2O", "space_group": "Pbca", "property": "refractive index and optical absorption", "method": {"name": "r²SCAN by independent particles, moved to HSE06's gap, without excitons, local fields, phonons or spin–orbit coupling", "program": "dft", "known_error": "In our tests on 54 crystals with direct gaps over 1.2 eV, it missed the refractive index measured below the gap by 3% on average, while Abbe numbers were about a quarter too high, and absorption near the edge was often only half the measured."}, "notes": ["The onsets share the error of HSE06's gap. In our tests on 19 crystals other than halides to which it gave over 6 eV, HSE06 missed the measured gap, mostly an edge of absorption, by 0.65 eV on average, and was usually too narrow.", "The remaining notes are on the crystal's structure and ground state.", "The gap in r²SCAN is typically 20 to 30% too narrow, by our tests."], "values": {"refractive_index_at_long_wavelengths": 1.64, "electronic_permittivity": 2.69, "refractive_index_at_589_nm": 1.65, "refractive_index_at_589_nm_by_polarisation": {"along a": 1.65, "along b": 1.66, "along c": 1.66}, "birefringence_at_long_wavelengths": 0.013, "birefringence_at_589_nm": 0.014, "abbe_number": 62, "onset_of_direct_absorption_at_1_per_μm_eV": 6.47, "onset_above_band_gap_eV": 0.31, "onset_of_direct_absorption_at_10_per_μm_eV": 7.14, "direct_absorption_at_589_nm_per_μm": 0, "efficiency_of_an_ideal_solar_cell_0.5_μm_thick_by_direct_absorption_percent": 0.0}, "structure": {"cell": {"a": 7.465, "b": 8.442, "c": 14.212}, "sites": [["Sr", "8c", 0.1356, 0.1779, 0.0832], ["H", "8c", 0.055, 0.6681, 0.6223], ["H", "8c", 0.1025, 0.6021, 0.7222], ["H", "8c", 0.2271, 0.7523, 0.3052], ["As", "8c", 0.1443, 0.0532, 0.3872], ["O", "8c", 0.0136, 0.6591, 0.0566], ["O", "8c", 0.0749, 0.6198, 0.8421], ["O", "8c", 0.1386, 0.5982, 0.6556], ["O", "8c", 0.1716, 0.5417, 0.4535], ["O", "8c", 0.1975, 0.1612, 0.2847]], "relaxed_in": "r²SCAN", "starting_structure": "a measured one from the Crystallography Open Database"}, "ground_state": {"method": "r²SCAN", "program": "dft", "energy_above_hull_meV_per_atom": 0, "magnetic_order": "none"}, "notes_on_the_results": {"notes": ["Every transition is moved up by 1.23 eV, which makes the least direct gap 6.17 eV, as in HSE06. That is also its band gap, to within 0.02 eV.", "The transition across r²SCAN's least direct gap, at Γ, is weak: its Kane energy 2|p|²/m is 0.06 eV, as a mean over polarisations (0.18 along a, 0.00 along b and 0.00 along c). That is summed over the 3 transitions within about 0.03 eV of the lowest. The first transition at that point whose mean Kane energy is 1 eV or more lies 0.33 eV higher.", "Direct absorption that is under 1 per μm, but can still matter in a thick piece, begins at the least direct gap of 6.17 eV.", "Some polarisation reaches 1 per μm at 6.27 eV, and at 6.69 eV all of them do, a spread of 0.42 eV. By axis, it is first reached at 6.69 eV along a, 6.27 eV along b and 6.50 eV along c.", "Up to 13 eV, the mean ε₂, smoothed by 0.1 eV, has peaks of 1.8 at 8.5 eV and 3.1 at 10.6 eV."]}, "run_times": {"this_property": ["HSE06 single point with band energies (80 atoms, 8 k-points, bands at 6 k-points): 60 s on 32 vCPUs (Intel Xeon).", "r²SCAN single point with independent-particle optics (80 atoms, 24 k-points, 12-point k-mesh for the optics, 479 bands, k·p interpolation between the k-points): 2.6 min on 16 vCPUs (Intel Xeon).", "r²SCAN single point with independent-particle optics (80 atoms, 24 k-points, 1 k-point for the optics, 176 empty bands): 94 s on 16 vCPUs (Intel Xeon).", "Together these used 99 vCPU-minutes."]}}